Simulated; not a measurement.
{"material": "Mo(110) on Ti-ended Ti₂SnC(0001) (211 MAX structure)", "family": "metal films on conducting carbides and nitrides", "design": {"metal": "Mo(110)", "substrate": "Ti2SnC(0001):Ti"}, "interface": "Mo(110) on Ti-ended Ti₂SnC(0001) (211 MAX structure)", "metal_structure": "bcc", "model": "A clean film on a clean face, at 0 K. It is strained to a common cell with at least six of its atoms to a layer, and never to a smaller one or a multiple of that, even where the two lattices match, so it usually meets the face at many different sites. The work of adhesion is the work to part them, or twice the metal's surface energy if that is less. The contact angle follows from it by the Young–Dupré equation.", "method": "r²SCAN+rVV10 with PAW at 450 eV, in the DFT code. The learned potential PET-MAD searched for the face's reconstruction and the film's placing, and DFT relaxed the lowest that it found, with the ceramic's lower half held and the film's outer layers rigid. There is no dipole correction. Each material's crystal and surface energy, and an insulator's band edges, were calculated once beforehand, and aren't among this design's timed runs.", "check_against_measurements": {"summary": "The work of adhesion was compared with published wetting, mostly read at second hand (Samsonov 1980, Xiao 1996, Nicholas 1998, Frage 2002, and others). Nearly all is of liquid drops, whose works were divided by 0.78, the median ratio of the liquids' measured tensions to the calculated surface energies. Only six pairs on these crystals were scored, too few for a verdict. Changes between Ag, Cu, Co and Ni on TiN were 0.89 J/m² off, against 1.68 for predicting none. The one change of substrate was 2.7 J/m² off, against a single doubtful angle for Co on ZrN, so the least change is supported only for a change of metal. On TiN and TiC, Ag, Cu, Co and Sn came out 0.5 to 1.2 J/m² too high. Pairs that reacted in the laboratory or were disputed were left out, though some are allowed here, such as Co on TiC. The angle was not scored, and the height is unchecked. Those six are all on the rock salt structure. Two that were found later, Cu on Mo₂C and Ag on Ti₂SnC, were missed by 0.1 and 0.2 J/m². The second was calculated to wet fully, so its value is just twice silver's surface energy. The other structures are unchecked, as are films of Sb, Bi and compounds.", "properties": {"work of adhesion": {"bar": "missed, with an error in a change of 1.30 J/m² where at most 0.45 was allowed, on 4 independent changes where 8 were needed", "least_change_taken_as_resolved": "1.5 J/m²"}}}, "warnings": ["This face's ending names its highest atoms, or an ionic crystal's highest cation, which needn't make up its whole outer plane."], "work_of_adhesion_J_per_m2": 4.78, "work_to_part_J_per_m2": 4.78, "work_to_part_before_sides_relax_J_per_m2": 4.99, "work_to_part_by_PET_MAD_J_per_m2": 4.47, "given_back_as_sides_relax_J_per_m2": {"film": 0.11, "ceramic": 0.1}, "contact_angle_degrees": 65, "metal_surface_energy_J_per_m2": 3.37, "ceramic_surface_energy_mean_of_both_faces_J_per_m2": 2.21, "first_layer_above_highest_ceramic_atom_angstrom": 2.39, "first_layer_to_nearest_ceramic_atom": {"Mo–Ti": {"least_angstrom": 2.57, "mean_angstrom": 2.74, "film_atoms": 6, "film_atoms_near_the_least": 5, "near_means_within_angstrom": 0.35}, "Mo–C": {"least_angstrom": 3.63, "mean_angstrom": 3.74, "film_atoms": 6, "film_atoms_near_the_least": 6, "near_means_within_angstrom": 0.35}, "Mo–Sn": {"least_angstrom": 7.06, "mean_angstrom": 7.11, "film_atoms": 6, "film_atoms_near_the_least": 6, "near_means_within_angstrom": 0.35}}, "in_the_top_angstrom_of_a_cell_of_the_bare_face": "1 Ti", "area_angstrom2": 43.1, "film_principal_strains": [0.0247, 0.004], "angle_as_laid_between_film_shortest_in_plane_bond_and_face_shortest_repeat_degrees": 19.1, "k_mesh": [5, 3, 1], "crystals": ["Ti₂SnC is indexed in P63/mmc, with a = 3.156 Å, c = 13.692 Å, as DFT relaxed it. It started from the Materials Project's entry mp-3871, which PET-MAD relaxed first."], "structure_relaxed_by_PET_MAD": {"cell_angstrom": [[4.734, 2.733, 0.0], [-1.578, 8.2, 0.0], [0.0, 0.0, 31.726]], "elements": ["Ti", "Ti", "Ti", "Ti", "Ti", "C", "C", "C", "C", "C", "Ti", "Ti", "Ti", "Ti", "Ti", "Sn", "Sn", "Sn", "Sn", "Sn", "Ti", "Ti", "Ti", "Ti", "Ti", "C", "C", "C", "C", "C", "Ti", "Ti", "Ti", "Ti", "Ti", "Sn", "Sn", "Sn", "Sn", "Sn", "Mo", "Mo", "Mo", "Mo", "Mo", "Mo", "Mo", "Mo", "Mo", "Mo", "Mo", "Mo", "Mo", "Mo", "Mo", "Mo", "Mo", "Mo", "Mo", "Mo", "Mo", "Mo", "Mo", "Mo"], "positions_angstrom": [[0.022, 3.593, 17.189], [1.52, 6.379, 17.144], [3.148, 9.015, 17.138], [-0.013, 9.141, 17.168], [3.2, 3.707, 17.149], [-0.012, 5.431, 15.984], [1.554, 8.19, 15.989], [-1.572, 8.175, 16.027], [1.605, 2.739, 15.997], [3.143, 5.474, 15.993], [1.574, 4.548, 14.898], [3.146, 7.268, 14.898], [-0.017, 7.28, 14.903], [1.589, 10.02, 14.91], [0.008, 1.813, 14.912], [0.001, 3.629, 12.555], [1.575, 6.367, 12.55], [3.155, 9.1, 12.551], [1.58, 0.902, 12.558], [3.16, 3.634, 12.555], [1.578, 4.556, 10.214], [3.156, 7.289, 10.214], [0.0, 7.289, 10.214], [3.156, 1.822, 10.214], [0.0, 1.822, 10.214], [-0.0, 5.467, 9.098], [1.578, 8.2, 9.098], [4.734, 2.733, 9.098], [1.578, 2.733, 9.098], [3.156, 5.467, 9.098], [0.0, 3.644, 7.999], [1.578, 6.378, 7.999], [3.156, 9.111, 7.999], [1.578, 0.911, 7.999], [3.156, 3.644, 7.999], [1.583, 4.552, 5.5], [3.161, 7.286, 5.5], [0.005, 7.286, 5.5], [1.583, 10.019, 5.5], [0.005, 1.819, 5.5], [6.058, 17.306, 19.563], [3.679, 15.936, 19.566], [5.667, 14.023, 19.626], [3.315, 12.747, 19.58], [3.95, 19.059, 19.596], [6.282, 20.583, 19.655], [6.155, 18.887, 21.796], [3.807, 17.504, 21.763], [5.878, 15.682, 21.796], [3.486, 14.335, 21.782], [5.58, 12.494, 21.78], [3.248, 11.134, 21.776], [6.006, 17.28, 24.003], [3.638, 15.914, 24.003], [5.743, 14.092, 24.003], [3.376, 12.725, 24.003], [3.902, 19.103, 24.003], [6.269, 20.469, 24.003], [6.137, 18.875, 26.226], [3.77, 17.508, 26.226], [5.874, 15.686, 26.226], [3.507, 14.32, 26.226], [5.611, 12.497, 26.226], [3.244, 11.131, 26.226]]}, "structure_relaxed_by_DFT": {"cell_angstrom": [[4.734, 2.733, 0.0], [-1.578, 8.2, 0.0], [0.0, 0.0, 31.726]], "elements": ["Ti", "Ti", "Ti", "Ti", "Ti", "C", "C", "C", "C", "C", "Ti", "Ti", "Ti", "Ti", "Ti", "Sn", "Sn", "Sn", "Sn", "Sn", "Ti", "Ti", "Ti", "Ti", "Ti", "C", "C", "C", "C", "C", "Ti", "Ti", "Ti", "Ti", "Ti", "Sn", "Sn", "Sn", "Sn", "Sn", "Mo", "Mo", "Mo", "Mo", "Mo", "Mo", "Mo", "Mo", "Mo", "Mo", "Mo", "Mo", "Mo", "Mo", "Mo", "Mo", "Mo", "Mo", "Mo", "Mo", "Mo", "Mo", "Mo", "Mo"], "positions_angstrom": [[0.027, 3.585, 17.132], [1.522, 6.351, 17.084], [3.136, 8.973, 17.098], [-0.031, 9.118, 17.108], [3.206, 3.686, 17.094], [-0.007, 5.415, 15.932], [1.537, 8.171, 15.942], [-1.58, 8.155, 15.971], [1.603, 2.726, 15.947], [3.145, 5.462, 15.941], [1.573, 4.531, 14.842], [3.144, 7.256, 14.846], [-0.025, 7.265, 14.85], [1.582, 10.002, 14.862], [0.004, 1.802, 14.854], [-0.005, 3.626, 12.529], [1.568, 6.363, 12.525], [3.149, 9.095, 12.528], [1.575, 0.899, 12.533], [3.156, 3.628, 12.532], [1.578, 4.556, 10.214], [3.156, 7.289, 10.214], [0.0, 7.289, 10.214], [3.156, 1.822, 10.214], [0.0, 1.822, 10.214], [-0.0, 5.467, 9.098], [1.578, 8.2, 9.098], [4.734, 2.733, 9.098], [1.578, 2.733, 9.098], [3.156, 5.467, 9.098], [0.0, 3.644, 7.999], [1.578, 6.378, 7.999], [3.156, 9.111, 7.999], [1.578, 0.911, 7.999], [3.156, 3.644, 7.999], [1.583, 4.552, 5.5], [3.161, 7.286, 5.5], [0.005, 7.286, 5.5], [1.583, 10.019, 5.5], [0.005, 1.819, 5.5], [6.052, 17.354, 19.488], [3.666, 15.97, 19.5], [5.663, 14.07, 19.551], [3.316, 12.769, 19.517], [3.981, 19.112, 19.526], [6.314, 20.637, 19.558], [6.16, 18.919, 21.717], [3.794, 17.55, 21.692], [5.874, 15.725, 21.727], [3.496, 14.366, 21.701], [5.606, 12.541, 21.707], [3.25, 11.165, 21.702], [6.01, 17.319, 23.897], [3.643, 15.952, 23.897], [5.748, 14.13, 23.897], [3.38, 12.763, 23.897], [3.906, 19.141, 23.897], [6.274, 20.508, 23.897], [6.142, 18.913, 26.12], [3.775, 17.546, 26.12], [5.879, 15.724, 26.12], [3.512, 14.358, 26.12], [5.616, 12.536, 26.12], [3.249, 11.169, 26.12]]}, "notes_on_the_results": {"warnings": ["The ceramic itself would cleave for less than the work of adhesion, at 4.43 J/m²."]}, "run_times": ["search of a film's placings with PET-MAD (64 atoms): 40 s on 16 vCPUs (Intel Xeon).", "r²SCAN+rVV10 relaxation of a slab, 5 runs (24 to 64 atoms): 33 to 179 s each on 16 vCPUs (AMD EPYC)."]}